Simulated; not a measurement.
{"formula": "NaBiCrMoO8", "space_group": "I-4", "property": "electric field gradients and quadrupole couplings", "method": {"name": "r²SCAN", "program": "our DFT code", "known_error": "In our tests on 74 crystals, 83 quadrupole couplings of various elements lay typically 10% from the measured ones, and within 25% four times in five, though small ones can be far off."}, "notes": ["The gradients are for atoms at rest. Vzz is the tensor's principal value of largest size. A coupling is the size of eQVzz/h, for the isotope's tabulated quadrupole moment Q (Stone, IAEA, INDC(NDS)-0833, 2021, and for Bi arXiv:2503.19488). A site's number counts its element's sites in the structure's order. The gradients are calculated with harder PAW data than usual, which can change the gradients at elements other than Bi by about a tenth.", "Spin–orbit coupling is left out, which can move the gradients at and beside Bi. In our tests it moved some heavy elements' by next to nothing, and Bi's in Bi₂Se₃ by over half.", "The remaining notes are on the crystal's structure and ground state.", "With spin–orbit coupling a gap in r²SCAN is usually too narrow, so it needn't be nearer the real one than the gap without."], "structure": {"cell": {"a": 5.158, "c": 11.635}, "sites": [["Na", "2a", 0, 0, 0], ["Bi", "2c", 0, 0.5, 0.25], ["Cr", "2d", 0, 0.5, 0.75], ["Mo", "2b", 0, 0, 0.5], ["O", "8g", 0.1343, 0.2536, 0.416], ["O", "8g", 0.1421, 0.7273, 0.8274]], "relaxed_in": "r²SCAN", "starting_structure": "a calculated one from the Open Quantum Materials Database"}, "values": {"sites": {"Na": {"Vzz_1e21_V_per_m2": 0.0}, "Bi": {"Vzz_1e21_V_per_m2": -8.93, "asymmetry": 0.0, "Vzz_axis": "along c", "isotope": "209Bi", "quadrupole_coupling_size_MHz": 91.1, "highest_NQR_line_MHz": 15.2}, "Cr": {"Vzz_1e21_V_per_m2": 3.72, "asymmetry": 0.0, "isotope": "53Cr", "quadrupole_coupling_size_MHz": 13.5, "highest_NQR_line_MHz": 6.75}, "Mo": {"Vzz_1e21_V_per_m2": 3.97, "asymmetry": 0.0, "isotope": "95Mo", "quadrupole_coupling_size_MHz": 2.11, "highest_NQR_line_MHz": 0.634}, "O1": {"Vzz_1e21_V_per_m2": 3.92, "asymmetry": 0.62, "isotope": "17O", "quadrupole_coupling_size_MHz": 2.43, "highest_NQR_line_MHz": 0.684}, "O2": {"Vzz_1e21_V_per_m2": 4.11, "asymmetry": 0.63, "isotope": "17O", "quadrupole_coupling_size_MHz": 2.55, "highest_NQR_line_MHz": 0.717}}}, "ground_state": {"method": "r²SCAN", "program": "our DFT code", "energy_above_hull_meV_per_atom": 6, "magnetic_order": "none"}, "repeats": [{"of": "a calculation of field gradients", "report": ["Electric field gradients at Bi, by VASP in r²SCAN, for the crystal at rest. Vzz is the tensor's principal value of largest size, in 10²¹ V/m², and η its asymmetry. C_Q is the size of eQVzz/h, for ²⁰⁹Bi, which has spin 9/2 and Q = −422 mb. Every atom is held where it was in our DFT code's calculation of the field gradients.", "Bi: Vzz = −6.19 along c and η = 0, so ²⁰⁹Bi has C_Q = 63.2 MHz and its highest NQR line at 10.5 MHz.", "Vzz at other sites: Na under 0.005 in size, Cr +3.95, Mo +3.96, O1 +3.99, O2 +4.19.", "Spin–orbit coupling is left out, which can move the gradients at and beside Bi.", "In our tests in r²SCAN, gradients of over 10²¹ V/m² differed between the two codes by 2.5% in the median, and by 14% or more at one site in ten. At Bi, our DFT code's come from harder PAW data than its usual ones.", "The number of sites follows from the structure, which the repeat holds, so it isn't checked."]}], "notes_on_the_results": {"notes": ["By Löwdin's projections, Bi's p orbital along the axis of Vzz holds 0.49 electrons, and the two across it 0.46 each on average. These counts move charge from anions to cations, so they compare only between sites with like neighbours, and to about 0.03 electron. In our tests an imbalance of under 0.2 electron followed the gradient poorly.", "At Na, Vzz is under 0.005 in size, and is counted as zero.", "The remaining notes are on the crystal's structure and ground state.", "Without spin–orbit coupling, a wide gap in r²SCAN of an oxide of Bi is typically within about 10% of the measured edge of absorption."]}, "run_times": {"this_property": ["Our DFT code, r²SCAN single point with electric field gradients (12 atoms, 245 k-points, 800 eV cutoff): 32 s on 4 vCPUs (Intel Xeon).", "Our DFT code, r²SCAN single point (12 atoms, 245 k-points): 16 s on 4 vCPUs (Intel Xeon).", "Together these used 3.2 vCPU-minutes."]}}